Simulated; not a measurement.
{"formula": "Yb2Ni12P7", "space_group": "P-6", "property": "relaxed structure and ground state", "method": {"name": "PBE+U (U = 6.2 eV on Ni)", "program": "dft", "in_general": "The crystal is relaxed with density functional theory in a plane-wave PAW code, using PBE+U, with spin. That is PBE, a GGA functional, with Dudarev's U of 2.4 eV on V, 2.8 eV on Cr, 3.9 eV on Mn, 3.5 eV on Fe, 3.32 eV on Co, 6.2 eV on Ni, 4.38 eV on Mo and 6.2 eV on W. DFT starts from a learned potential's guess (PET-MAD or PET-OMat) where that lies near the starting structure, and from the starting structure too where the guess goes far. A few collinear magnetic orders are tried wherever a moment survives, and the relaxation keeps the starting symmetry unless such an order, or an order of the orbitals, lowers it. All this is at 0 K, for perfectly ordered crystals, without zero-point energy, spin–orbit coupling or long-range dispersion forces. Each U acts on the metal's d orbitals, made orthogonal to its neighbours' orbitals. The values are those that Wang et al. use (2021, Sci. Rep. 11, 15496), but we refitted V's, Cr's and Fe's to measured enthalpies, since theirs act on other orbitals and are too strong on these. With a U the d electrons can settle in several states. So where a magnetic ion's electrons have a choice of orbitals, or a magnet has little or no gap, the DFT code searches for the lowest state within the cell. Where its orbitals have less symmetry than the crystal, the atoms are free to follow.", "caveats": ["PBE binds trivalent Yb too weakly, by about 1 eV for each Yb atom beyond its usual error, in our tests against measurement. It also puts Yb's filled 4f levels too high, which narrows the gap of a compound of divalent Yb or closes it.", "The U was chosen for oxides and halides, and favours moments. In our tests of r²SCAN+U the alloy FeAl, which has no magnetic order, got 2.7 μB on Fe."]}, "notes": ["PBE binds trivalent Yb too weakly, by about 1 eV for each Yb atom beyond its usual error, in our tests against measurement. It also puts Yb's filled 4f levels too high, which narrows the gap of a compound of divalent Yb or closes it.", "The U was chosen for oxides and halides, and favours moments. In our tests of r²SCAN+U the alloy FeAl, which has no magnetic order, got 2.7 μB on Fe."], "caution": "Some of these results are doubtful; see the notes after them.", "structure": {"cell": {"a": 9.114, "c": 3.733}, "sites": [["Yb", "1a", 0, 0, 0], ["Yb", "1d", "1/3", "2/3", 0.5], ["Ni", "3j", 0.0941, 0.393, 0], ["Ni", "3j", 0.3894, 0.2123, 0], ["Ni", "3k", 0.0519, 0.7676, 0.5], ["Ni", "3k", 0.5417, 0.1086, 0.5], ["P", "1e", "2/3", "1/3", 0], ["P", "3j", 0.0828, 0.6391, 0], ["P", "3k", 0.2574, 0.0401, 0.5]], "relaxed_in": "PBE+U (U = 6.2 eV on Ni)", "starting_structure": "a calculated one from the Materials Project", "before_relaxation": {"space_group": "P-6", "cell": {"a": 9.016, "c": 3.658}, "sites": [["Yb", "1a", 0, 0, 0], ["Yb", "1d", "1/3", "2/3", 0.5], ["Ni", "3j", 0.1019, 0.394, 0], ["Ni", "3j", 0.3903, 0.2104, 0], ["Ni", "3k", 0.0469, 0.764, 0.5], ["Ni", "3k", 0.5464, 0.1195, 0.5], ["P", "1e", "2/3", "1/3", 0], ["P", "3j", 0.0746, 0.6274, 0], ["P", "3k", 0.2617, 0.0375, 0.5]]}}, "values": {"volume_Å3_per_atom": 12.79, "density_g_per_cm3": 7.84, "band_gap_eV": 0.0, "magnetic_order": "ferromagnetic", "net_spin_moment_μB_per_formula_unit": 2.11, "largest_atomic_spin_moment_μB": 0.88}, "notes_on_the_results": {"notes": ["Relaxed Yb₂Ni₁₂P₇: space group P-6, 21 atoms in the primitive cell, 12.79 Å³ per atom, 7.84 g/cm³", "Neighbours: Yb1 has 6 P at 2.87 Å and 12 Ni (6 at 3.03, 3 at 3.08 and 3 at 3.24 Å) [YbP₆ trigonal prism; 3 more P at 3.72 Å]. Yb2 has 6 P at 2.86 Å and 9 Ni (6 at 3.00 and 3 at 3.13 Å) [YbP₆ trigonal prism; 3 more P at 3.80 Å]. Ni1 and Ni3 have 4 P at 2.24 to 2.36 Å, 5 Ni at 2.49 to 2.78 Å and 3 Yb at 3.00 to 3.24 Å [NiP₄ tetrahedron, angles 104 to 114°]. Ni2 has 4 P (1 at 2.19, 1 at 2.25 and 2 at 2.35 Å), 7 Ni at 2.49 to 2.76 Å and 1 Yb at 3.08 Å [NiP₄ tetrahedron, angles 100 to 114°]. Ni4 has 5 P (1 at 2.34, 2 at 2.58 and 2 at 2.60 Å) and 7 Ni at 2.64 to 2.78 Å. P1 has 9 Ni (3 at 2.19 and 6 at 2.58 Å). P2 has 7 Ni (5 at 2.24 to 2.30 and 2 at 2.60 Å) and 2 Yb at 2.86 Å. P3 has 7 Ni at 2.24 to 2.36 Å and 2 Yb at 2.87 Å. The shortest Yb–Yb distance is 3.73 Å.", "Formation energy: not given, since in PBE+U it is measured from an energy of Ni fitted to oxides and halides, which may not hold here. In our tests in r²SCAN+U such fitted energies put FeS₂, MoS₂, VN, WC and NiAl 0.3 to 0.6 eV per atom above their measured enthalpies.", "Energy above competing phases: not given, for the same reason.", "Magnetism: ferromagnetic, with a net moment of 2.11 μB per formula unit (μ₀M = 0.092 T). The moments within atomic spheres, whose radii are about 0.4 of each atom's shortest bond and so grow with it, are Ni2 −0.10, Ni4 0.88, P1 −0.10 μB.", "This is the lowest state found from nine collinear starts. On the structure relaxed from parallel spins, rougher runs with fewer k-points give the states these energies in meV per magnetic atom: parallel, 0; no moments, +261. With each relaxed and with the full k-points, the best other state lies 169 meV per magnetic atom higher. The atoms that count as magnetic here are 1/4 of the Ni.", "Occupations of the d shells' natural orbitals, out of 1 for each spin, with U = 6.2 eV on Ni: Ni1, majority 0.94 × 2, 0.91, 0.89, 0.86 and minority 0.93 × 2, 0.91, 0.89, 0.86; Ni2, majority 0.95 × 2, 0.92, 0.90, 0.86 and minority 0.94 × 2, 0.91, 0.88, 0.81; Ni3, majority 0.94, 0.92, 0.91, 0.89, 0.87 and minority 0.94, 0.93, 0.91, 0.88, 0.87; Ni4, majority 0.99, 0.97 × 2, 0.96, 0.94 and minority 0.98, 0.96 × 2, 0.91, 0.12.", "These electrons may settle in several states, and this is the lowest that a search found in this cell.", "Band gap (PBE+U): none, so it is a metal. The density of states at the Fermi level, averaged over about 0.1 eV, is 0.47 per eV per atom. Its spin polarisation is 11%, in favour of the minority spin."], "on_the_method": {"caveats": ["Formation energy: not given, since in PBE+U it is measured from an energy of Ni fitted to oxides and halides, which may not hold here. In our tests in r²SCAN+U such fitted energies put FeS₂, MoS₂, VN, WC and NiAl 0.3 to 0.6 eV per atom above their measured enthalpies."]}}, "run_times": {"this_calculation": ["PBE+U single point, 15 runs (21 atoms): from 40 s (20 k-points, spin-polarised, light settings) to 13 min (160 k-points, spin-polarised, light settings) on 4 vCPUs, summing to 90 min.", "PBE+U single point, 19 runs: from 67 s (21 atoms, 504 k-points) to 73 min (42 atoms, 80 k-points, spin-polarised, light settings) on 16 vCPUs, summing to 5.0 h.", "PBE+U relaxation, 3 runs (21 atoms, 6 steps): from 2.5 min (160 k-points) to 8.8 min (160 k-points, spin-polarised) on 16 vCPUs, summing to 16 min.", "PBE+U search for the lowest filling of the orbitals (21 atoms, 16 k-points, spin-polarised, light settings): 82 s on 16 vCPUs (AMD EPYC).", "PBE+U search for the lowest filling of the orbitals (21 atoms, 16 k-points, spin-polarised, light settings): 41 s on 4 vCPUs (AMD EPYC).", "PBE+U single point with band energies (21 atoms, 468 k-points, bands at 132 k-points, spin-polarised): 3.8 min on 16 vCPUs (AMD EPYC).", "Together these used 92 vCPU-hours."]}}